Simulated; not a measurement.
{"formula": "FeNb2Se4", "space_group": "C2/m", "property": "magnetic ordering temperature, exchange couplings and magnons", "method": {"name": "r²SCAN linear response, with a classical Monte Carlo", "program": "The DFT code and UppASD 6.0.2"}, "notes": ["The spins are turned slightly, with all the electrons free to relax, and the energy is mapped on E = −Σ J e·e over pairs of unit vectors, so a positive J favours parallel spins.", "The Curie–Weiss temperature is much rougher than an ordering temperature, and can have the wrong sign where couplings compete.", "A coupling's neighbours are the number of such pairs that an atom of its first site has, on average.", "The remaining notes are on the crystal's structure and ground state.", "Without a U, r²SCAN can turn an insulating sulfide or selenide with moments into a metal, as r²SCAN did GaV₄S₈ in our tests, though most such metals had no gap in HSE06 either.", "r²SCAN can give a metal moments that are too large, or that the real one lacks, and can choose the wrong order.", "r²SCAN puts the magnetic metals Cr, Fe and Co too low in energy beside many of their compounds, so this crystal's energy above the hull may be too high."], "caution": "Some of these results are doubtful; see the notes after them.", "values": {"neel_temperature_K": 81, "mean_field_temperature_K": 108, "curie_weiss_temperature_K": -93, "model_keeps_the_order": true, "magnon_bandwidth_meV": 25, "fastest_magnon_speed_km_per_s": 12, "mean_spins_with_what_they_induce_μB": {"Fe": 3.75}, "chief_couplings": [{"pair": "Fe–Fe", "distance_Å": 3.51, "neighbours": 2, "spins": "parallel", "J_meV": 4.51}, {"pair": "Fe–Fe", "distance_Å": 6.33, "neighbours": 2, "spins": "opposed", "J_meV": -4.48}, {"pair": "Fe–Fe", "distance_Å": 7.02, "neighbours": 2, "spins": "parallel", "J_meV": -2.28}, {"pair": "Fe–Fe", "distance_Å": 7.23, "neighbours": 4, "spins": "opposed", "J_meV": -1.42}, {"pair": "Fe–Fe", "distance_Å": 7.26, "neighbours": 4, "spins": "parallel", "J_meV": -1.7}, {"pair": "Fe–Fe", "distance_Å": 8.71, "neighbours": 4, "spins": "opposed", "J_meV": -1.98}]}, "structure": {"cell": {"a": 13.887, "b": 3.508, "c": 6.327, "beta": 116.1}, "sites": [["Fe", "2a", 0, 0, 0], ["Nb", "4i", 0.2554, 0, 0.3161], ["Se", "4i", 0.1026, 0, 0.4428], ["Se", "4i", 0.3627, 0, 0.0251]], "relaxed_in": "r²SCAN", "starting_structure": "a calculated one from the Alexandria database"}, "ground_state": {"method": "r²SCAN", "program": "dft", "energy_above_hull_meV_per_atom": 62, "magnetic_order": "antiferromagnetic"}, "notes_on_the_results": {"notes": ["With all its spins parallel, the crystal lies 68 meV per spin above this order in r²SCAN, which is far more than in the model. So its spins don't follow the model, and none of these values can be relied on.", "In this calculation it is a metal. The moment on Nb (0.14 μB) counts as induced, and not as a spin. Induced moments are by Hirshfeld's partitioning.", "All of one atom's couplings add up to: Fe +27.9 meV. In such a sum each counts as positive where it favours this order. The model fades them out between 12 and 24 Å, and each sum is of the faded ones, though the chief couplings are given whole. Couplings that aren't listed change these sums markedly. In the model, parallel spins lie 26 meV per spin above this order, with the structure held.", "In the model this order is stable against every small turn, so no spiral, canting or other order lies lower.", "Couplings that oppose this order cancel 41% of those that favour it. The Monte Carlo's figure is sensitive to errors in that share.", "The magnons are from linear spin-wave theory without anisotropy. The long waves' speed in the slowest direction couldn't be settled. The higher magnons would be broadened by the electrons' spin flips.", "The response is on a k-mesh of 400 points, with a smearing of 0.1 eV.", "A metal's distant couplings converge slowly. In our test on 142 metals of up to 16 atoms, by the force theorem, a k-mesh 1.5 times as fine, with the couplings faded out by 36 Å, changed the mean-field temperature by a median 1%. It changed those stiffnesses and magnon speeds that we would give as values by a median 3%, and one in ten by over 14%, and it reversed the order's stability against small turns in 9 of the metals."]}, "run_times": {"this_property": ["r²SCAN single point (14 atoms, 54 k-points, spin-polarised, light settings): 25 s on 4 vCPUs (Intel Xeon).", "r²SCAN single point with exchange couplings (14 atoms, 400 k-points, spin-polarised): 8.5 min on 16 vCPUs (Intel Xeon).", "UppASD, classical Heisenberg Monte Carlo temperature scan with the model's ground state and spin waves (2 spins and 416 couplings per cell, supercells of some thousands of spins): 2.9 min on 2 vCPUs (AMD EPYC).", "Together these used 2.4 vCPU-hours."]}}